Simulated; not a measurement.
{"formula": "YCo2Ga2B", "space_group": "P4/mmm", "property": "magnetic ground state among collinear orders", "method": {"name": "r²SCAN", "program": "dft", "known_error": "On metals of V to Ni other than oxides and halides in our tests, it told rightly whether a magnet has a net moment or is an antiferromagnet in 82 of 96, made strong magnets' net moments 14% too large on average, and gave moments to 13 of 22 that have no magnetic order. Its competing phases and elements may have used any of our builds. Put on one zero, their energies agreed within 0.13 meV per atom in nine of ten, but about one magnetic run in fifty ended in another state."}, "notes": ["The moments are spins alone, and a site's is that within a sphere whose radius is about 0.4 of its atom's shortest bond.", "The polarisation is averaged over about 0.1 eV.", "Moments that are too large can reverse the polarisation's sign, as they do in iron.", "r²SCAN puts the magnetic metals Cr, Fe and Co too low in energy beside many of their compounds, so one that has been made can seem unstable, most of all where that element is among its competing phases.", "In our tests r²SCAN made most magnetic metals' net moments too large, a few by over half. A weak moment can be several times too large, and even a large one may not be real."], "caution": "Some of these results are doubtful; see the notes after them.", "values": {"magnetic_order": "ferromagnetic", "kind_of_order_is_decided_in_this_method": true, "net_moment_μB_per_formula_unit": 1.71, "magnetisation_T": 0.24, "site_moments_μB": {"Y": 0.06, "Co": 0.85, "B": -0.04}, "spin_polarisation_at_fermi_level_percent": 31, "list_of_orders": [{"order": "parallel spins", "energy_meV_per_magnetic_atom": 0}, {"order": "spins opposed in none of the Co–Co pairs at 2.79 Å, none at 3.95 Å and all at 5.38 Å", "energy_meV_per_magnetic_atom": 5.8}, {"order": "spins opposed in 1/4 of the Co–Co pairs at 2.79 Å, half at 3.95 Å and none at 5.38 Å", "energy_meV_per_magnetic_atom": 49}, {"order": "spins opposed in half of the Co–Co pairs at 2.79 Å, all at 3.95 Å and none at 5.38 Å", "energy_meV_per_magnetic_atom": 71}, {"order": "spins opposed in all of the Co–Co pairs at 2.79 Å, none at 3.95 Å and none at 5.38 Å", "energy_meV_per_magnetic_atom": 129}]}, "structure": {"cell": {"a": 3.947, "c": 5.377}, "sites": [["Y", "1a", 0, 0, 0], ["Co", "2e", 0, 0.5, 0.5], ["Ga", "2h", 0.5, 0.5, 0.2351], ["B", "1b", 0, 0, 0.5]], "relaxed_in": "r²SCAN", "starting_structure": "a calculated one from the Alexandria database"}, "ground_state": {"method": "r²SCAN", "program": "dft", "energy_above_hull_meV_per_atom": 19}, "notes_on_the_results": {"notes": ["By their coarse meshes of k-points, the list's energies can be several meV off.", "This is the lowest state found from ten collinear starts. The list's distances and energies, per Co, are from rougher runs with fewer k-points, on the structure relaxed from parallel spins. With the two compared states relaxed and with the full k-points, the best other state lies 9.0 meV per Co higher. The list leaves out further states, from +76 up."]}}